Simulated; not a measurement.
{"formula": "Ba3TaAs4", "space_group": "Pnma", "property": "a calculation that gave no result", "of": {"calculation": "HSE06 with spin–orbit coupling"}, "method": {"name": "HSE06 with spin–orbit coupling, for the crystal as relaxed in r²SCAN+rVV10", "program": "dft"}, "structure": {"cell": {"a": 9.126, "b": 10.958, "c": 9.983}, "sites": [["Ba", "4c", 0.146, 0.25, 0.0826], ["Ba", "8d", 0.0474, 0.5462, 0.3068], ["Ta", "4c", 0.2458, 0.25, 0.5251], ["As", "4c", 0.0068, 0.25, 0.414], ["As", "4c", 0.2002, 0.25, 0.7633], ["As", "8d", 0.1426, 0.5463, 0.9802]], "relaxed_in": "r²SCAN+rVV10", "starting_structure": "a calculated one from the Alexandria database"}, "ground_state": {"method": "r²SCAN+rVV10", "program": "dft", "energy_above_hull_meV_per_atom": 15, "magnetic_order": "none"}, "notes_on_the_results": {"notes": ["By the plan of the DFT code, the quick way to the hybrid's levels with spin–orbit coupling needs more memory than this cell's run had here, and no run with more gave a result. Another build or program may need far less."]}, "run_times": {"this_calculation": ["r²SCAN+SOC single point with band energies (32 atoms, 36 k-points, with a search for the band edges over many further k-points): 6.8 min on 16 vCPUs (AMD EPYC).", "HSE06 single point with band energies (32 atoms, 3×3×3 k-mesh, bands at 3 k-points): 80 s on 32 vCPUs (AMD EPYC).", "The DFT code, check of an input that wasn't run, unfinished: 14 s on 32 vCPUs (AMD EPYC).", "Together these used 2.7 vCPU-hours."]}}